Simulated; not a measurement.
{"formula": "SrCo2Ga2B", "space_group": "P4/mmm", "property": "electric field gradients and quadrupole couplings", "method": {"name": "r²SCAN", "program": "dft", "known_error": "In our tests on 74 crystals, none a known magnet or with a U, 83 quadrupole couplings lay typically 10% from the measured ones, but small ones can be far off, and in four salts with nearly degenerate d orbitals Fe's Mössbauer splittings were mostly 1.6 to 3 times too large."}, "notes": ["The gradients are for atoms at rest. Vzz is the tensor's principal value of largest size. A coupling is the size of eQVzz/h, for the isotope's tabulated quadrupole moment Q (Stone, IAEA, INDC(NDS)-0833, 2021).", "The gradients are those of the magnetic state, whose order, uneven filling of the orbitals or slight distortion can give a site a gradient or an asymmetry that the structure's symmetry forbids. Where it makes a site's atoms differ, the largest is given. An NQR line leaves out the hyperfine field of that order, which would split it.", "The remaining notes are on the crystal's structure and ground state.", "r²SCAN puts the magnetic metals Cr, Fe and Co too low in energy beside many of their compounds, so one that has been made can seem unstable, most of all where that element is among its competing phases.", "r²SCAN can give a metal moments that are too large, or that the real one lacks, and can choose the wrong order."], "caution": "Some of these results are doubtful; see the notes after them.", "values": {"sites": {"Sr": {"Vzz_1e21_V_per_m2": -4.84, "asymmetry": 0.0, "isotope": "87Sr", "quadrupole_coupling_size_MHz": 35.7, "highest_NQR_line_MHz": 5.96}, "Co": {"Vzz_1e21_V_per_m2": 3.66, "asymmetry": 0.58, "isotope": "59Co", "quadrupole_coupling_size_MHz": 37.2, "highest_NQR_line_MHz": 7.68}, "Ga": {"Vzz_1e21_V_per_m2": -0.04, "asymmetry": 0.0, "Vzz_axis": "along c", "isotope": "69Ga", "quadrupole_coupling_size_MHz": 0.176, "highest_NQR_line_MHz": 0.088}, "B": {"Vzz_1e21_V_per_m2": 1.88, "asymmetry": 0.0, "isotope": "11B", "quadrupole_coupling_size_MHz": 1.84, "highest_NQR_line_MHz": 0.922}}}, "structure": {"cell": {"a": 3.964, "c": 5.797}, "sites": [["Sr", "1a", 0, 0, 0], ["Co", "2e", 0, 0.5, 0.5], ["Ga", "2h", 0.5, 0.5, 0.2531], ["B", "1b", 0, 0, 0.5]], "relaxed_in": "r²SCAN", "starting_structure": "a calculated one from the Alexandria database"}, "ground_state": {"method": "r²SCAN", "program": "dft", "energy_above_hull_meV_per_atom": 116, "magnetic_order": "antiferromagnetic"}, "notes_on_the_results": {"notes": ["At Ga, a coarser mesh of k-points changes the gradient by 50%.", "By Löwdin's projections, Ga's p orbital along the axis of Vzz holds 0.73 electrons, and the two across it 0.74 each on average. These counts move charge from anions to cations, so they compare only between sites with like neighbours, and to about 0.03 electron. In our tests an imbalance of under 0.2 electron followed the gradient poorly.", "At Sr, Co and B, a coarser mesh of k-points may change the gradient by up to a quarter, or by 0.04 × 10²¹ V/m² where it is small."]}, "run_times": {"this_property": ["r²SCAN single point with electric field gradients, 2 runs (12 atoms, spin-polarised): 17 s (486 k-points) and 25 s (1,014 k-points) on 16 vCPUs (AMD EPYC).", "r²SCAN single point (12 atoms, 600 k-points, spin-polarised): 14 s on 16 vCPUs (AMD EPYC).", "Together these used 15 vCPU-minutes."]}}